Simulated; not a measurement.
{"formula": "TiFe4Ga3", "space_group": "Pmmm", "property": "Bader charges", "method": {"name": "r²SCAN, with Bader's analysis of the density", "program": "our DFT code", "known_error": "In our tests on over 100 crystals, our DFT code's and VASP's mean charges of an element differed by 0.01 e in the median, and by about 0.3 e at most, in perchlorates, where our DFT code's match a calculation with all the electrons."}, "notes": ["Sites are numbered by element in the order of the structure's list, and are given only where an element's atoms differ by 0.05 e or more.", "A Bader charge is not an oxidation state: in a salt it's usually smaller, and in an alloy it also counts how the atoms share the space.", "Our own script averages the atoms' charges, and gives any maximum of the density on a bond between two like atoms of a non-metal or metalloid to those atoms.", "Electrons between the atoms, as in an electride, count as an atom's unless the density has a maximum there.", "The remaining notes are on the crystal's structure and ground state.", "r²SCAN puts the magnetic metals Cr, Fe and Co too low in energy beside many of their compounds, so one that has been made can seem unstable, most of all where that element is among its competing phases.", "r²SCAN can give a metal moments that are too large, or that the real one lacks, and can choose the wrong order."], "caution": "The crystal's structure or ground state is in some doubt; see the notes after the results.", "values": {"mean_charges_e": {"Ti": 1.24, "Fe": -0.1, "Ga": -0.28}, "charges_of_unlike_sites_e": {"Fe1": -0.25, "Fe2": 0.09, "Fe3": -0.12, "Ga1": -0.13, "Ga2": -0.35}, "mean_basin_volumes_Å3": {"Ti": 10.1, "Fe": 13.2, "Ga": 14.6}}, "structure": {"cell": {"a": 3.797, "b": 3.79, "c": 7.407}, "sites": [["Ti", "1a", 0, 0, 0], ["Fe", "1f", 0.5, 0.5, 0], ["Fe", "1h", 0.5, 0.5, 0.5], ["Fe", "2s", 0.5, 0, 0.2571], ["Ga", "1c", 0, 0, 0.5], ["Ga", "2r", 0, 0.5, 0.2518]], "relaxed_in": "r²SCAN", "starting_structure": "a calculated one from the Alexandria database"}, "ground_state": {"method": "r²SCAN", "program": "our DFT code", "energy_above_hull_meV_per_atom": 128, "magnetic_order": "ferrimagnetic"}, "notes_on_the_results": {"notes": ["The remaining notes are on the crystal's structure and ground state.", "The crystal's relaxation moved far from the starting structure."]}, "run_times": {"this_property": ["Our DFT code, r²SCAN single point with Bader charges (8 atoms, 896 k-points, spin-polarised): 68 s on 16 vCPUs (Intel Xeon)."]}}